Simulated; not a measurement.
{"formula": "La3NbO7", "space_group": "C222_1", "property": "Bader charges", "method": {"name": "r²SCAN, with Bader's analysis of the density", "program": "our DFT code", "known_error": "In our tests on over 100 crystals, our DFT code's and VASP's mean charges of an element differed by 0.01 e in the median, and by about 0.3 e at most, in perchlorates, where our DFT code's match a calculation with all the electrons."}, "notes": ["Sites are numbered by element in the order of the structure's list, and are given only where an element's atoms differ by 0.05 e or more.", "A Bader charge is not an oxidation state: in a salt it's usually smaller, and in an alloy it also counts how the atoms share the space.", "Our own script averages the atoms' charges, and gives any maximum of the density on a bond between two like atoms of a non-metal or metalloid to those atoms.", "The remaining notes are on the crystal's structure and ground state.", "In a wide-gap oxide of Ti, V, Nb, Ta, Mo or W, the gap in r²SCAN is typically 0 to 15% below the measured edge of absorption, by our tests."], "structure": {"cell": {"a": 7.774, "b": 11.052, "c": 7.824}, "sites": [["La", "4a", 0.0198, 0, 0], ["La", "8c", 0.2339, 0.2672, 0.7556], ["Nb", "4a", 0.5009, 0, 0], ["O", "4b", 0, 0.1285, 0.25], ["O", "4b", 0, 0.552, 0.25], ["O", "4b", 0, 0.8655, 0.25], ["O", "8c", 0.1779, 0.3772, 0.0333], ["O", "8c", 0.1963, 0.38, 0.478]], "relaxed_in": "r²SCAN", "starting_structure": "a calculated one from the Alexandria database"}, "values": {"mean_charges_e": {"La": 2.15, "Nb": 2.88, "O": -1.33}, "charges_of_unlike_sites_e": {"O1": -1.39, "O2": -1.31, "O3": -1.37, "O4": -1.3, "O5": -1.34}, "mean_basin_volumes_Å3": {"La": 18.5, "Nb": 9.2, "O": 14.8}}, "ground_state": {"method": "r²SCAN", "program": "our DFT code", "energy_above_hull_meV_per_atom": 8, "magnetic_order": "none"}, "notes_on_the_results": {"notes": ["The remaining notes are on the crystal's structure and ground state.", "The crystal lies 8 meV per atom above another structure of this formula, a measured one (COD 1001651) in space group Pnma."]}, "run_times": {"this_property": ["Our DFT code, r²SCAN single point with Bader charges (22 atoms, 128 k-points): 41 s on 4 vCPUs (AMD EPYC)."]}}